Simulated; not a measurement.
{"formula": "Bi3AmRu4O14", "space_group": "R-3m", "property": "band gap", "method": {"name": "HSE06, without phonons or spin–orbit coupling", "program": "our DFT code", "known_error": "We have no test on such magnets, and in our tests on four magnetic dioxides of actinides HSE06 missed the measured gap by 0.3 eV on average."}, "notes": ["The least direct gap is taken within one spin.", "With americium this gap may depend on the code: in our one test, of its diiodide, VASP's was 0.4 eV narrower than our DFT code's.", "Spin–orbit coupling, which is left out, may narrow or close this gap.", "In our tests on 266 insulators with bismuth, it took 0.45 eV off the gap in the median, and up to 1.7.", "HSE06 with spin–orbit coupling isn't set up here for magnets.", "Coordinates of k are in the reciprocal axes of the conventional cell.", "The remaining notes are on the crystal's structure and ground state.", "Nearly all the compounds of Am from which the hull is built are copies of like elements' compounds, so a missing competing phase is likelier than usual.", "A partly filled 5f shell has several states in r²SCAN, and a calculation can end in one that is up to 0.1 eV per atom above the lowest, with another gap and another ranking of the magnetic orders. In our tests against measurement, r²SCAN bound trivalent americium too weakly, by about 0.8 eV for each Am atom, and tetravalent by 0.4. So it can make americium divalent where it really isn't.", "The ground state's moments on americium are the spins alone, without the orbital moments that spin–orbit coupling brings. In trivalent americium, the usual kind, the orbital moment cancels the spin, so americium may really have no moment.", "r²SCAN puts the filled 5f levels of americium too high and the empty ones too low, which can close a gap, and then makes its magnetic order unreliable.", "Without a U, r²SCAN can turn an insulating oxide or halide with moments into a metal.", "The magnetic orders were compared without spin–orbit coupling, which is strong on Ru, and can change which is lowest.", "r²SCAN can give a metal moments that are too large, or that the real one lacks, and can choose the wrong order."], "caution": "Some of these results are doubtful; see the notes after them.", "values": {"band_gap_eV": 0.61, "gap_type": "between opposite spins", "valence_top_at": "zone-boundary point k = (0, 0, 1.5)", "conduction_bottom_at": "zone-boundary point k = (0, 0, 1.5)", "least_direct_gap_eV": 1.01, "least_direct_gap_at": "Γ", "band_gap_with_spin_orbit_eV": null}, "structure": {"cell": {"a": 7.271, "c": 18.03}, "sites": [["Bi", "9d", 0.5, 0, 0.5], ["Am", "3a", 0, 0, 0], ["Ru", "3b", 0, 0, 0.5], ["Ru", "9e", 0.5, 0, 0], ["O", "6c", 0, 0, 0.1227], ["O", "18h", 0.1356, 0.8644, 0.6943], ["O", "18h", 0.135, 0.865, 0.4426]], "relaxed_in": "r²SCAN", "starting_structure": "a guess, made by putting other elements into another crystal's structure, with its cell estimated from like compounds, by learned potentials and a fit to DFT's volumes"}, "ground_state": {"method": "r²SCAN", "program": "our DFT code", "energy_above_hull_meV_per_atom": 8, "band_gap_eV": 0.0, "band_gap_with_spin_orbit_eV": 0.0, "magnetic_order": "ferrimagnetic"}, "notes_on_the_results": {"notes": ["The valence top is in the minority spin, and the conduction bottom in the other.", "HSE06 can hold up moments and open a false gap in a compound of a 4d or 5d metal that is really a metal, as many ruthenates and molybdates are.", "The structure was relaxed as a metal's, since r²SCAN leaves it no gap.", "The remaining notes are on the crystal's structure and ground state.", "In its magnetic order, a distortion shifts atoms by up to 0.02 Å, which is averaged out in the structure that is given."]}, "run_times": {"this_property": ["Our DFT code, HSE06 single point with band energies, 2 runs (22 atoms, 60 k-points, bands at 11 k-points, spin-polarised): 21 min each on 16 vCPUs (Intel Xeon).", "Our DFT code, PBEsol+U single point, 8 runs (22 atoms, 2×2×2 k-mesh, spin-polarised): 25 s to 5.5 min each on 4 vCPUs (Intel Xeon), summing to 9.4 min.", "Our DFT code, PBEsol+U search for the lowest filling of the orbitals (22 atoms, 2×2×2 k-mesh, spin-polarised, light settings): 3.5 min on 4 vCPUs (Intel Xeon).", "Together these used 12 vCPU-hours."]}}